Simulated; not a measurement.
{"formula": "ScAu4Zn6", "space_group": "P-6m2", "property": "orbital make-up of the electronic states", "method": {"name": "r²SCAN, with Löwdin's projections of the states", "program": "our DFT code", "known_error": "In our tests on 61 crystals, our DFT code and VASP agreed within 0.05 eV on a centre and 1 point on a share nine times in ten, but another choice of orbitals often changes a share by 10 to 60% of itself, and typically moves a centre by 0.1 eV, or by 0.3 for an early metal's d and 0.7 for a metal's p."}, "notes": ["Our DFT code projects the states on free atoms' orbitals, made orthogonal by Löwdin's method, and our own script averages over energy, so counts and shares are approximate.", "A shell's centre is the mean energy of the middle 80% of its filled states, over all its element's atoms, and its marks are the means around their 10% and 90% points. Its count includes its share of the bonds, so a formally empty shell has one too.", "In our tests against measurement (in arXiv:1505.05245 and arXiv:2007.11150), r²SCAN put the d states of Zn and Cd 1.6 to 3.2 eV too high.", "Energies are from the Fermi level, and states are counted down to −12 eV, or −17 for Sc 3d and Zn 3d. A shell may have gaps between its marks, so its centre is a mean and needn't be a level. Weight in a distant band can pull a mark far out, and the centre too.", "Densities of states are of both spins, and are converged to about 5%, except beside narrow peaks and in dips. Those at the Fermi level are averaged over about 0.1 eV, so beside a steep edge they take in its tail.", "The d shell of Sc is wide enough to take in part of the neighbours' states, so its weight in the filled states and at the Fermi level can be too high.", "These states are calculated without spin–orbit coupling, which would split Au 5d."], "caution": "Some of these results are doubtful; see the notes after them.", "values": {"filled_shells": {"Sc 3d": {"electrons_per_atom": 2.0, "centre_eV": -1.98, "lower_mark_eV": -5.8, "upper_mark_eV": -0.2}, "Au 5d": {"electrons_per_atom": 9.8, "centre_eV": -5.22, "lower_mark_eV": -7.2, "upper_mark_eV": -4.2}, "Zn 3d": {"electrons_per_atom": 10.0, "centre_eV": -7.63, "lower_mark_eV": -8.1, "upper_mark_eV": -6.6}}, "states_at_the_fermi_level_per_eV_per_atom": 0.38, "mean_states_per_eV_per_atom_in_ranges_from_the_fermi_level": {"−1.5 to 0 eV": 0.33, "−0.3 to 0 eV": 0.38, "0 to 0.3 eV": 0.33, "0 to 1.5 eV": 0.43}, "shares_at_the_fermi_level_percent": {"Sc 3d": 27, "Au 5d": 6, "Zn 3d": 1, "the rest": 66}, "states_at_the_fermi_level_per_eV_per_atom_of_its_element": {"Sc 3d": 1.12, "Au 5d": 0.066, "Zn 3d": 0.006}}, "structure": {"cell": {"a": 7.718, "c": 3.664}, "sites": [["Sc", "1a", 0, 0, 0], ["Au", "1c", "1/3", "2/3", 0], ["Au", "3k", 0.8156, 0.1844, 0.5], ["Zn", "3j", 0.5315, 0.4685, 0], ["Zn", "3k", 0.1942, 0.8058, 0.5]], "relaxed_in": "r²SCAN", "starting_structure": "a calculated one from the Alexandria database"}, "ground_state": {"method": "r²SCAN", "program": "our DFT code", "energy_above_hull_meV_per_atom": 71, "magnetic_order": "none"}, "notes_on_the_results": {"notes": ["Within 1.5 eV of the Fermi level the density of states, per eV and atom and averaged over about 0.1 eV, is highest (0.76) at +1.30 eV. Within 1.5 eV of the Fermi level it is lowest (0.26) at −0.95 eV.", "The rest of the states lies in shells that aren't named, such as most elements' outer s, or in no orbital, as between the atoms. At the Fermi level it is so large that the named shells are a poor description. Most metals' empty p shells aren't projected on, so their neighbours' counts and shares take in part of that weight."]}, "run_times": {"this_property": ["Our DFT code, r²SCAN single point with density of states (11 atoms, 360 k-points, 1,800-point k-mesh for the density of states): 54 s on 16 vCPUs (Intel Xeon)."]}}